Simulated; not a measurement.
{"formula": "SrIn2Sn", "space_group": "P2_1/m", "property": "band gap", "method": {"name": "HSE06, without phonons or spin–orbit coupling, but for the values that name the coupling", "program": "dft", "known_error": "In our tests HSE06 closed several narrow gaps, of up to 0.3 eV, and an optical one of 0.75 eV. A zero can also be false where the real crystal has a lower symmetry."}, "notes": ["The remaining notes are on the crystal's structure and ground state.", "r²SCAN puts grey tin, the reference for Sn, about 0.1 eV per atom too far below white tin, the metal (against the real difference in Mehl et al., arXiv:2010.07168). So a metal's formation energy can be about 0.1 eV too high for each Sn atom, as our fit to measured intermetallics also finds, with a wide scatter. That changes its energy above the hull only where elemental Sn is a competing phase."], "values": {"band_gap_eV": 0.0, "band_gap_with_spin_orbit_eV": 0.0}, "structure": {"cell": {"a": 5.102, "b": 4.882, "c": 10.229, "beta": 101.76}, "sites": [["Sr", "2e", 0.1009, 0.25, 0.2076], ["In", "2e", 0.5686, 0.25, 0.9448], ["In", "2e", 0.7423, 0.25, 0.505], ["Sn", "2e", 0.3142, 0.25, 0.6666]], "relaxed_in": "r²SCAN", "starting_structure": "a calculated one from the Alexandria database"}, "ground_state": {"method": "r²SCAN", "program": "dft", "energy_above_hull_meV_per_atom": 71, "band_gap_eV": 0.0, "band_gap_with_spin_orbit_eV": 0.0, "magnetic_order": "none"}, "notes_on_the_results": {"notes": ["The valence and conduction bands overlap, by at least 0.69 eV.", "When HSE06 is made self-consistent with spin–orbit coupling, any gap is still under 0.05 eV."]}, "run_times": {"this_property": ["HSE06 single point with band energies (8 atoms, 72 k-points, bands at 15 k-points): 24 s on 16 vCPUs (AMD EPYC).", "HSE06+SOC single point with band energies (8 atoms, 72 k-points, bands at 1 k-point): 2.5 min on 32 vCPUs (AMD EPYC).", "Together these used 85 vCPU-minutes."]}}